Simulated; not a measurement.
{"formula": "La2ScGaO6", "space_group": "P2_1/c", "property": "effective masses", "method": {"name": "r²SCAN without spin–orbit coupling or phonons, as the bare bands' conductivity masses, averaged over each edge's carriers at 300 K", "program": "The DFT code and BoltzTraP2 26.3.1"}, "notes": ["A carrier's mass is the harmonic mean over directions.", "The distance to the next band is the least at one k-point, among the states within 0.1 eV of the edge.", "Coordinates of k are in the reciprocal axes of the conventional cell.", "The remaining notes are on the crystal's structure and ground state.", "The gap in r²SCAN is typically 20 to 30% too narrow, by our tests."], "caution": "Some of these results are doubtful; see the notes after them.", "structure": {"cell": {"a": 5.601, "b": 5.644, "c": 9.705, "beta": 125.02}, "sites": [["La", "4e", 0.2592, 0.0345, 0.7507], ["Sc", "2a", 0, 0, 0], ["Ga", "2d", 0.5, 0, 0.5], ["O", "4e", 0.1731, 0.0193, 0.2559], ["O", "4e", 0.2643, 0.7078, 0.0441], ["O", "4e", 0.3374, 0.2181, 0.0444]], "relaxed_in": "r²SCAN", "starting_structure": "a calculated one from the Alexandria database"}, "values": {"electron_mass_mₑ": 4.8, "electron_masses_by_direction_mₑ": {"along b": 3.2, "at 7° from c": 4.5, "at 7° from the normal to the bc plane": 11}, "electron_density_of_states_mass_mₑ": 6.6, "effective_density_of_conduction_states_at_300_K_per_cm3": 4.3e+20, "conduction_bottom_at": "zone-boundary point k = (0.5, 0, 0)", "distance_to_the_next_conduction_band_eV": 0.0, "hole_mass_mₑ": 1.6, "hole_masses_by_direction_mₑ": {"at 13° from c": 1.1, "along b": 1.8, "at 13° from the normal to the bc plane": 2.5}, "hole_density_of_states_mass_mₑ": 1.5, "effective_density_of_valence_states_at_300_K_per_cm3": 4.6e+19, "valence_top_at": "zone-boundary point k = (0.5, 0, 0)", "distance_to_the_next_valence_band_eV": 0.07}, "ground_state": {"method": "r²SCAN", "program": "dft", "energy_above_hull_meV_per_atom": 9, "magnetic_order": "none"}, "notes_on_the_results": {"on_the_method": {"known_error": "We have no test on bands as narrow as its electrons', whose masses depend strongly on the functional, and whose real carriers often hop as small polarons, while in our tests the holes' masses of nine semiconductors were 13% off HSE06's."}}, "run_times": {"this_property": ["r²SCAN single point with band energies, 5 runs (20 atoms, 36 k-points): from 10 s (bands at 67 k-points) to 25 s (bands at 320 k-points) on 16 vCPUs (AMD EPYC), summing to 99 s.", "BoltzTraP2, band interpolation and Boltzmann transport (20 atoms, 15 bands, 570 irreducible k-points): 11 s on 4 vCPUs (AMD EPYC).", "Together these used 27 vCPU-minutes."]}}